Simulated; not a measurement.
{"formula": "Co2Rh2IrPt2", "space_group": "C2/m", "property": "electric field gradients and quadrupole couplings", "method": {"name": "r²SCAN", "program": "dft", "known_error": "These runs use the DFT code's usual PAW data, as the ground state did."}, "notes": ["The gradients are for atoms at rest. Vzz is the tensor's principal value of largest size. A coupling is the size of eQVzz/h, for the isotope's tabulated quadrupole moment Q (Stone, IAEA, INDC(NDS)-0833, 2021).", "Spin–orbit coupling is left out, which can move the gradients at and beside Ir and Pt. In our tests it moved some heavy elements' by next to nothing, and Bi's in Bi₂Se₃ by over half.", "We haven't compared a gradient at Pt with measurement, so the known error doesn't cover it.", "The gradients are those of the magnetic state, whose order, uneven filling of the orbitals or slight distortion can give a site a gradient or an asymmetry that the structure's symmetry forbids. Where it makes a site's atoms differ, the largest is given. An NQR line leaves out the hyperfine field of that order, which would split it.", "The remaining notes are on the crystal's structure and ground state.", "r²SCAN puts the magnetic metals Cr, Fe and Co too low in energy beside many of their compounds, so one that has been made can seem unstable, most of all where that element is among its competing phases.", "r²SCAN can give a metal moments that are too large, or that the real one lacks, and can choose the wrong order."], "caution": "Some of these results are doubtful; see the notes after them.", "values": {"sites": {"Co": {"Vzz_1e21_V_per_m2": 3.15, "asymmetry": 0.84, "isotope": "59Co", "quadrupole_coupling_size_MHz": 32.0, "highest_NQR_line_MHz": 6.34}, "Rh": {"Vzz_1e21_V_per_m2": -0.53, "asymmetry": 0.84}, "Ir": {"Vzz_1e21_V_per_m2": 4.6, "asymmetry": 0.05, "Vzz_axis": "towards a neighbouring Pt", "isotope": "191Ir", "quadrupole_coupling_size_MHz": 90.8, "highest_NQR_line_MHz": 45.4}, "Pt": {"Vzz_1e21_V_per_m2": 3.35, "asymmetry": 0.45}}}, "structure": {"cell": {"a": 8.463, "b": 3.804, "c": 5.99, "beta": 97.45}, "sites": [["Co", "4i", 0.2825, 0, 0.8732], ["Rh", "4i", 0.4295, 0, 0.2737], ["Ir", "2a", 0, 0, 0], ["Pt", "4i", 0.1458, 0, 0.4202]], "relaxed_in": "r²SCAN", "starting_structure": "a calculated one from the Alexandria database"}, "ground_state": {"method": "r²SCAN", "program": "dft", "energy_above_hull_meV_per_atom": 79, "magnetic_order": "ferromagnetic"}, "notes_on_the_results": {"notes": ["By Löwdin's projections in the DFT code, Ir's d orbitals hold 7.95 electrons, and dxy + dx²−y² − (dxz + dyz)/2 − dz² is +0.07, with z along the axis of Vzz. These counts move charge from anions to cations, so they compare only between sites with like neighbours, and to about 0.03 electron. A positive imbalance makes Vzz more positive, but uneven p orbitals, which aren't counted, often outweigh it.", "The gradient at Pt is what is left of large parts that cancel.", "The gradient at Ir is less sure than the known error says.", "At Co, Rh and Pt, a coarser mesh of k-points may change the gradient by up to a quarter, or by 0.04 × 10²¹ V/m² where it is small.", "Where the asymmetry is near 1, Vzz's sign and axis say little."]}, "run_times": {"this_property": ["r²SCAN single point with electric field gradients (7 atoms, 4,224 k-points, spin-polarised): 2.8 min on 16 vCPUs (Intel Xeon).", "r²SCAN single point with electric field gradients on a coarser k-mesh as a check (7 atoms, 2,160 k-points, spin-polarised): 72 s on 16 vCPUs (Intel Xeon).", "r²SCAN single point (7 atoms, 960 k-points, spin-polarised): 76 s on 16 vCPUs (Intel Xeon).", "Together these used 83 vCPU-minutes."]}}